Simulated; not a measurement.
{"reaction": "[Cu(NH₃)(H₂O)₄]²⁺ + NH₃ ⇌ [Cu(NH₃)₂(H₂O)₄]²⁺", "what": "Binding of NH₃, to give Cu(II) with 2 × ammonia, at a net charge of +2", "ligand": {"name": "ammonia", "as_a_neutral_molecule": "NH₃", "SMILES_without_its_movable_protons,_and_with_its_donors_numbered": "[NH3:1]"}, "about": "An equilibrium in water at 25 °C and infinite dilution, of the sort that decides what wet etches, cleans and polishes dissolve and keep in solution. A complex here has one central atom, and is given in its lowest form found, with whatever number of bound waters that has. Ions and ligands are crossed to fill series, so many of these species would really precipitate, polymerise or react further, or form too slowly to be seen, and none of that is considered.", "series": ["Binding of NH₃, to give M(II) with 2 × ammonia, at a net charge of +2", "Binding of L, with a charge of 0, to give Cu(II) with 2 × L, at a net charge of +2", "Binding of NH₃, to give Cu(II) with n × ammonia, at a net charge of +2"], "method": {"solvent": "There are two models of the water, both inside a continuum. The fuller one gives each solute 12 explicit outer waters, beyond any that are bound to its centre. The other has no outer waters. The continuum has no hydrogen bonds, and hydrates small or highly charged ions too weakly, so without outer waters a reaction that neutralises charge is often too favourable by many powers of ten.", "structures": "The learned potential OrbMol-v2, with a cheap continuum and corrections from DFT, searched the number of bound waters, the donors, the protons' places, the shape and the conformation. The lowest forms were then relaxed in B3LYP-D4 by PySCF, in C-PCM water with SMD's radii, with def2-SVP on H to F, def2-TZVP on heavier atoms (less the main groups' f functions), and diffuse functions on N, chalcogens and halogens. They were ranked by their free energy in ωB97M-V, the main method, less 8 kJ/mol for each bound water, which is our estimate of its gain from outer waters. The lowest was given outer waters, as were any close second and any likely form with one or two more bound waters, which may last only among outer ones. The lowest of those was then taken, by that method and the potential's vibrations, or by DFT's own where those were in doubt. It's used in every method. The model with no outer waters uses the form from which that cluster was begun, which needn't be its own lowest. Except under its clusters, a species is described below as it is with no outer waters.", "outer_waters": "The learned potential searched about 250 arrangements of the outer waters on that form, and B3LYP-D4 relaxed the whole of the likeliest cluster in which the solute keeps its protons and ligands. Its vibrations are from one-sided differences of DFT's forces, less the potential's estimate of their anharmonic error. A solute X has the chemical potential of X(H₂O)₁₂, less that of (H₂O)₁₂ at a twelfth of the liquid's concentration. One minimum so stands for the liquid's many arrangements. Bound waters may come off as it relaxes, which leaves more than 12 outer ones, and those further ones are subtracted at water's own chemical potential. The solute's conformation isn't searched again among the waters, so it may keep an inner hydrogen bond that they would really open. A free ligand, or an ion with only water's ligands, usually has the mean of two or three independent searches. Any CCSD(T) value with outer waters is ωB97M-V's, plus what CCSD(T) changes in the reaction without them, in which each proton is for this counted as H₃O⁺ less H₂O. There is none if a species has another form among the waters.", "free_energies": "All methods share the terms for nuclear motion: a rigid rotor with B3LYP-D4's unscaled harmonic vibrations, from differences of its forces, with Grimme's free-rotor entropy for modes under about 100 cm⁻¹. Small imaginary wavenumbers, which waters' nearly free turns often give, count as real. The terms include the spin's multiplicity and the symmetry number, which for a complex and its clusters is that of its donors on the nearest ideal polyhedron, halved if it's chiral and its ligand isn't. A linear complex has the whole molecule's, if that is larger. Other forms, conformers and orbital degeneracy aren't counted. Solutes are at 1 mol/L, and water is the pure liquid.", "energies": "Final energies are single points by PySCF, in the def2-TZVPD basis with density fitting, in SMD's continuum of water at 25 °C, with SMD18's radii for Br and I and at least 2 Å for each metal. Elements past Kr have def2's scalar-relativistic core potentials, and there is no other relativity, no spin–orbit coupling and no counterpoise correction. The second continuum is C-PCM, with 1.2 times the van der Waals radii (1.32 Å for H, and at least 2.4 Å for metals) and no surface tensions. The values in a vacuum are on the same structures. There most ions with two or more negative charges don't bind their last electrons, which only the basis holds in. Open shells are unrestricted. Several fillings of the centre's open shell were tried where its levels lie close.", "water": "With outer waters, a water molecule's chemical potential is the step from (H₂O)₁₂ to (H₂O)₁₃, by the means of about 16 searches of each. Without them, it's that of one molecule in the continuum, at 55.34 mol/L.", "properties": "Charges, spins and Wiberg's bond orders are of ωB97M-V's orbitals in SMD, in intrinsic atomic orbitals that are built on the free atoms' Hartree–Fock orbitals. The frontier levels are that calculation's too, where the lowest empty one is often a diffuse state, and the dipole is about the centre of mass.", "tests": "Of 464 species that were searched again with twice the starts, 13 came out over 14 kJ/mol lower with outer waters, which is 2.5 powers of ten in a constant, and 13 as much higher. The largest fall was 25 kJ/mol. Of 925 searches of outer waters on ions that had several, 1 ended over 25 kJ/mol above their middle one, or the lower of two. Such a stray is left out, but wouldn't be noticed in a complex with a ligand, which nearly always has only one. In 189 reactions with no outer waters, ωB97M-V/def2-QZVPPD was 2.9 kJ/mol from the main method on average (4.2% of their free energies' mean size). In 189 reactions with no outer waters, ωB97M-V by Psi4 was 0.9 kJ/mol from the main method on average (1.3% of their free energies' mean size).", "runs": "The runs below include those on rival forms, whose warnings needn't apply to the forms that are used."}, "results": [{"model": "with 12 outer waters", "equation": "[Cu(NH₃)(H₂O)₄]²⁺ + NH₃ ⇌ [Cu(NH₃)₂(H₂O)₄]²⁺", "known_error": "Against 553 binding constants that were measured, or follow from measured constants, ωB97M-V's values with 12 outer waters were 2.5 powers of ten off on average (50% of their mean size), with a mean error of +1.8. The other methods' average misses were: PBE0-D3(BJ) 3.3, r²SCAN-D4 2.9, CCSD(T) 2.5 (on 131). Between like-charged cases that differ only in the ion or the ligand, the 2741 changes were off by 67% of their measured mean size, and 92% of the 1754 of a power of ten or more had the right sign. Within one oxidation state, the 2708 changes were off by 67% of their measured mean size, and 92% of the 1736 of a power of ten or more had the right sign. The check of ωB97M-V, whose marks were 2 powers of ten, 50% and 85%, was missed. For the 270 with a ligand that we class, like this one, as binding by one donor, the mean error was +0.3, with a standard deviation of 1.9. For the 78 with this case's charges, the mean error was +2.4, with a standard deviation of 1.8. For the 59 with this ion, the mean error was +2.8, with a standard deviation of 2.0. For the 23 with this ligand, the mean error was +1.3, with a standard deviation of 1.1.", "scatter": "Independent searches of one solute's outer waters scatter by about 6 kJ/mol, which here is a standard deviation of about 1.5 in the value.", "log₁₀ K of binding": {"ωB97M-V": 5.5, "PBE0-D3(BJ)": 4.6, "r²SCAN-D4": 4.9}, "agreement": "The 3 methods agree in sign, and span 0.9, or 16% of ωB97M-V's value. They share the structures and the model of the water, whose errors aren't in that spread."}, {"model": "with no outer waters", "equation": "[Cu(NH₃)(H₂O)₄]²⁺ + NH₃ ⇌ [Cu(NH₃)₂(H₂O)₄]²⁺", "known_error": "Against 553 binding constants that were measured, or follow from measured constants, ωB97M-V's values with no outer waters were 9.3 powers of ten off on average (185% of their mean size), with a mean error of +9.3. The other methods' average misses were: PBE0-D3(BJ) 10.0, r²SCAN-D4 10.1, LC-ωPBE-D3(BJ) 10.4, CCSD(T) 9.1 (on 188). Between like-charged cases that differ only in the ion or the ligand, the 2741 changes were off by 121% of their measured mean size, and 93% of the 1754 of a power of ten or more had the right sign. Within one oxidation state, the 2708 changes were off by 120% of their measured mean size, and 93% of the 1736 of a power of ten or more had the right sign. The check of ωB97M-V, whose marks were 2 powers of ten, 50% and 85%, was missed. For the 270 with a ligand that we class, like this one, as binding by one donor, the mean error was +6.9, with a standard deviation of 5.1. For the 78 with this case's charges, the mean error was +4.3, with a standard deviation of 3.5. For the 59 with this ion, the mean error was +9.6, with a standard deviation of 5.4. For the 23 with this ligand, the mean error was +3.0, with a standard deviation of 1.5.", "log₁₀ K of binding": {"ωB97M-V": 7.8, "PBE0-D3(BJ)": 8.1, "r²SCAN-D4": 8.4, "LC-ωPBE-D3(BJ)": 8.0}, "agreement": "The 4 methods agree in sign, and span 0.6, or 8% of ωB97M-V's value. They share the structures and the model of the water, whose errors aren't in that spread.", "in_another_continuum": {"ωB97M-V in C-PCM": 9.7}}], "free_energy's_parts_kJ_per_mol": {"ωB97M-V energy in a vacuum": -145.0, "ωB97M-V SMD solvation": 66.8, "B3LYP-D4 nuclear motion, with spin and symmetry": 33.6, "total with no outer waters": -44.6, "ωB97M-V change to the model with outer waters": 13.4, "total with 12 outer waters": -31.1}, "species": [{"species": "[Cu(NH₃)(H₂O)₄]²⁺", "spin": "doublet", "spins_tried": ["doublet"], "ωB97M-V_⟨S²⟩": 0.752, "coordination_number": 5, "shape": "square pyramidal", "opposite_each_other": ["H₂O and H₂O", "H₂O and NH₃"], "bonds_to_the_centre": [{"donor": "NH₃", "B3LYP-D4_lengths_Å": [1.979], "ωB97M-V_bond_orders": [0.3]}, {"donor": "H₂O", "B3LYP-D4_lengths_Å": [2.011, 2.047, 2.053, 2.232], "ωB97M-V_bond_orders": [0.17, 0.17, 0.17, 0.08]}], "ωB97M-V_charges_e": {"Cu": 1.45, "NH₃": 0.19, "H₂O, on average": 0.09}, "ωB97M-V_spin_on_the_centre": 0.76, "most_positive_proton": {"on": "O", "ωB97M-V_charge_e": 0.444, "B3LYP-D4_bond_length_Å": 0.972}, "ωB97M-V_levels_eV": {"highest filled": -11.36, "lowest empty": -1.139}, "ωB97M-V_dipole_D": 4.75, "ωB97M-V_SMD_solvation_energy_kJ_per_mol": -935.1, "B3LYP-D4_zero_point_energy_kJ_per_mol": 361.2, "symmetry_number": 1, "searched": {"relaxations by the learned potential": 264, "constitutions ranked by DFT": 8, "forms that DFT began to relax": 6}, "other_forms": [{"form": "[Cu(NH₃)(H₂O)₅]²⁺", "spin": "doublet", "shape": "octahedral", "donors": {"NH₃": 1, "H₂O": 5}, "free_energy_above_it_with_no_outer_waters_kJ_per_mol": {"ωB97M-V": -3.8, "PBE0-D3(BJ)": -1.1, "r²SCAN-D4": -4.3, "LC-ωPBE-D3(BJ)": 2.0}}, {"form": "[Cu(NH₃)(H₂O)₃]²⁺", "spin": "doublet", "shape": "square planar", "donors": {"NH₃": 1, "H₂O": 3}, "free_energy_above_it_with_no_outer_waters_kJ_per_mol": {"ωB97M-V": 16.9, "PBE0-D3(BJ)": 15.3, "r²SCAN-D4": 19.3, "LC-ωPBE-D3(BJ)": 13.3}}], "forms_compared_with_outer_waters": {"about": "Each is from its own search, and as DFT left it. Their free energies are by ωB97M-V and the learned potential's vibrations, and are unsure by about 10 kJ/mol. ", "forms": [{"form": "[Cu(NH₃)(H₂O)₄]²⁺", "spin": "doublet", "shape": "square pyramidal", "donors": {"NH₃": 1, "H₂O": 4}, "free_energy_kJ_per_mol": 0}, {"form": "[Cu(NH₃)(H₂O)₅]²⁺", "spin": "doublet", "shape": "octahedral", "donors": {"NH₃": 1, "H₂O": 5}, "free_energy_kJ_per_mol": 8}]}, "its_clusters_with_outer_waters": [{"hydrogen_bonds_given_to_the_outer_waters": 10, "hydrogen_bonds_taken_from_them": 1, "ωB97M-V_charge_on_them_e": 0.59, "B3LYP-D4_bonds_to_the_centre_Å": {"NH₃": [2.001], "H₂O": [2.017, 2.03, 2.032, 2.261]}, "ωB97M-V_chemical_potential_less_that_with_no_outer_waters_kJ_per_mol": -31.9}]}, {"species": "NH₃", "spin": "singlet", "most_positive_proton": {"on": "N", "ωB97M-V_charge_e": 0.304, "B3LYP-D4_bond_length_Å": 1.023}, "ωB97M-V_most_negative_donor's_charge_e": -0.91, "ωB97M-V_levels_eV": {"highest filled": -10.225, "lowest empty": 1.528}, "ωB97M-V_dipole_D": 2.06, "ωB97M-V_SMD_solvation_energy_kJ_per_mol": -13.8, "B3LYP-D4_zero_point_energy_kJ_per_mol": 88.7, "symmetry_number": 3, "searched": {"relaxations by the learned potential": 88, "constitutions ranked by DFT": 1, "forms that DFT began to relax": 1}, "its_clusters_with_outer_waters": [{"hydrogen_bonds_given_to_the_outer_waters": 0, "hydrogen_bonds_taken_from_them": 1, "ωB97M-V_charge_on_them_e": -0.11, "ωB97M-V_chemical_potential_less_that_with_no_outer_waters_kJ_per_mol": 13.4}, {"hydrogen_bonds_given_to_the_outer_waters": 0, "hydrogen_bonds_taken_from_them": 1, "ωB97M-V_charge_on_them_e": -0.12, "ωB97M-V_chemical_potential_less_that_with_no_outer_waters_kJ_per_mol": 7.4}, {"hydrogen_bonds_given_to_the_outer_waters": 1, "hydrogen_bonds_taken_from_them": 1, "ωB97M-V_charge_on_them_e": -0.1, "ωB97M-V_chemical_potential_less_that_with_no_outer_waters_kJ_per_mol": 12.0}]}, {"species": "[Cu(NH₃)₂(H₂O)₄]²⁺", "spin": "doublet", "spins_tried": ["doublet"], "ωB97M-V_⟨S²⟩": 0.751, "coordination_number": 6, "shape": "octahedral", "opposite_each_other": ["H₂O and H₂O", "H₂O and H₂O", "NH₃ and NH₃"], "bonds_to_the_centre": [{"donor": "NH₃", "B3LYP-D4_lengths_Å": [1.988, 1.989], "ωB97M-V_bond_orders": [0.27, 0.27]}, {"donor": "H₂O", "B3LYP-D4_lengths_Å": [2.219, 2.219, 2.249, 2.278], "ωB97M-V_bond_orders": [0.11, 0.1, 0.1, 0.09]}], "ωB97M-V_charges_e": {"Cu": 1.42, "NH₃, on average": 0.17, "H₂O, on average": 0.06}, "ωB97M-V_spin_on_the_centre": 0.76, "most_positive_proton": {"on": "O", "ωB97M-V_charge_e": 0.428, "B3LYP-D4_bond_length_Å": 0.971}, "ωB97M-V_levels_eV": {"highest filled": -10.718, "lowest empty": -0.695}, "ωB97M-V_dipole_D": 5.89, "ωB97M-V_SMD_solvation_energy_kJ_per_mol": -882.1, "B3LYP-D4_zero_point_energy_kJ_per_mol": 454.1, "symmetry_number": 8, "searched": {"relaxations by the learned potential": 352, "constitutions ranked by DFT": 14, "forms that DFT began to relax": 9}, "other_forms": [{"form": "[Cu(NH₃)₂(H₂O)₃]²⁺", "spin": "doublet", "shape": "square pyramidal", "donors": {"NH₃": 2, "H₂O": 3}, "free_energy_above_it_with_no_outer_waters_kJ_per_mol": {"ωB97M-V": 6.0, "PBE0-D3(BJ)": 3.9, "r²SCAN-D4": 6.9, "LC-ωPBE-D3(BJ)": 0.5}}], "B3LYP-D4_harmonic_wavenumbers_cm⁻¹": "32i 9 35 39 49 61 70 75 81 92 116 153 167 168 172 178 235 242 256 358 381 408 413 421 457 468 507 513 528 642 649 670 678 1225 1230 1573 1576 1576 1580 1580 1583 1584 1597 3449 3453 3561 3562 3566 3566 3750 3753 3758 3758 3827 3828 3832 3834", "B3LYP-D4_atoms_Å": "Cu 0.000 0.000 0.000; N -0.436 0.055 1.940; H -0.306 0.993 2.327; H 0.156 -0.580 2.482; H -1.409 -0.213 2.113; N 0.428 -0.096 -1.939; H 1.271 -0.646 -2.125; H -0.337 -0.513 -2.475; H 0.586 0.842 -2.315; O -0.406 -2.211 0.008; O 2.171 -0.179 0.425; O 0.318 2.254 -0.072; O -2.108 0.436 -0.542; H -0.272 2.747 0.520; H -2.683 -0.323 -0.352; H 2.437 0.171 1.291; H -0.163 -2.664 0.832; H 2.458 -1.106 0.434; H -2.483 1.166 -0.023; H 1.213 2.494 0.218; H 0.037 -2.719 -0.690", "its_clusters_with_outer_waters": [{"hydrogen_bonds_given_to_the_outer_waters": 9, "hydrogen_bonds_taken_from_them": 3, "ωB97M-V_charge_on_them_e": 0.39, "B3LYP-D4_bonds_to_the_centre_Å": {"NH₃": [2.002, 2.004], "H₂O": [2.087, 2.108, 2.413, 2.446]}, "ωB97M-V_chemical_potential_less_that_with_no_outer_waters_kJ_per_mol": -7.6}], "the_first_cluster's_B3LYP-D4_atoms_Å": "Cu 0.000 0.000 0.000; N -0.249 0.302 1.965; H -0.384 1.293 2.177; H 0.557 -0.015 2.508; H -1.072 -0.200 2.310; N 0.177 -0.258 -1.978; H 1.154 -0.194 -2.274; H -0.181 -1.155 -2.313; H -0.339 0.479 -2.462; O 0.161 -2.052 0.343; O 2.420 0.237 0.263; O -0.071 2.068 -0.402; O -2.402 -0.012 -0.239; H -0.982 2.434 -0.290; H -2.671 -0.590 -0.984; H 2.744 -0.174 1.094; H 0.601 -2.270 1.213; H 2.818 -0.275 -0.481; H -2.667 0.911 -0.442; H 0.542 2.554 0.194; H 0.673 -2.535 -0.357; O 2.090 2.770 1.128; H 2.709 3.457 0.839; H 2.397 1.926 0.707; O 2.350 1.852 3.719; H 2.212 2.279 2.839; H 1.477 1.850 4.140; O 1.328 -2.637 2.669; H 0.706 -2.604 3.411; H 1.975 -1.906 2.832; O -0.726 -3.294 -3.332; H -1.522 -2.904 -2.891; H -0.637 -2.818 -4.171; O -3.455 4.167 -2.581; H -2.694 4.511 -3.075; H -3.947 3.638 -3.230; O 1.426 -3.309 -1.686; H 1.708 -4.224 -1.538; H 0.678 -3.351 -2.340; O -2.298 -3.343 0.475; H -1.386 -2.971 0.440; H -2.744 -2.749 1.117; O -2.831 -2.201 -1.929; H -2.747 -2.699 -1.071; H -3.711 -2.416 -2.272; O -2.709 2.723 -0.388; H -2.989 3.252 -1.177; H -3.154 3.122 0.374; O 3.113 -0.594 2.819; H 4.021 -0.777 3.102; H 2.860 0.270 3.240; O -3.125 -1.196 2.087; H -4.027 -1.001 2.380; H -2.994 -0.673 1.257; O 3.240 -1.241 -1.893; H 2.679 -2.052 -1.871; H 4.153 -1.556 -1.967"}], "run_times": ["a search by a learned potential (OrbMol-v2, with a cheap continuum), with single points by B3LYP-D4 in C-PCM water in PySCF, 4 runs (3 to 21 atoms): 18 to 275 s each on 8 vCPUs (AMD EPYC, Intel Xeon).", "relaxation of the likeliest forms by B3LYP-D4 in C-PCM water, in PySCF, 2 runs (20 to 21 atoms): 511 to 795 s each on 8 vCPUs (AMD EPYC).", "a search by a learned potential (OrbMol-v2, with a cheap continuum), with single points and forces by B3LYP-D4 in C-PCM water in PySCF, 2 runs (20 to 21 atoms): 234 to 335 s each on 8 vCPUs (AMD EPYC).", "relaxation of the likeliest forms by B3LYP-D4 in C-PCM water, in PySCF, 2 runs (3 to 4 atoms): 17 to 23 s each on 4 vCPUs (AMD EPYC).", "vibrations by B3LYP-D4 in C-PCM water, in PySCF, 2 runs (3 to 4 atoms): 5 to 7 s each on 4 vCPUs (AMD EPYC).", "def2-TZVPD single points in PySCF, in four functionals in SMD water, and in ωB97M-V also in C-PCM and a vacuum, 10 runs (3 to 21 atoms): 11 to 624 s each on 4 vCPUs (AMD EPYC).", "vibrations by B3LYP-D4 in C-PCM water, in PySCF, 5 runs (14 to 21 atoms): 134 to 463 s each on 16 vCPUs (AMD EPYC, Intel Xeon).", "a search of outer waters by a learned potential (OrbMol-v2, with a cheap continuum), 6 runs (40 to 57 atoms): 514 to 1,043 s each on 32 vCPUs (AMD EPYC, Intel Xeon).", "relaxation with outer waters by B3LYP-D4 in C-PCM water, in PySCF, 6 runs (40 to 57 atoms): 252 to 1,338 s each on 16 vCPUs (AMD EPYC).", "def2-TZVPD single points in PySCF, in three functionals in SMD water, 3 runs (53 to 57 atoms): 1,324 to 1,670 s each on 16 vCPUs (AMD EPYC, Intel Xeon).", "vibrations with outer waters by B3LYP-D4 in C-PCM water, in PySCF, 9 runs (40 to 57 atoms): 763 to 2,218 s each on 32 vCPUs (AMD EPYC).", "def2-TZVPD single points in PySCF, in three functionals in SMD water, 3 runs (40 atoms): 663 to 699 s each on 8 vCPUs (AMD EPYC)."]}